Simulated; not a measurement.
{"material": "amorphous As₃₇Te₆₃", "family": "selector and phase-change alloys", "design": {"base": "Te", "second": "As", "second_percent": 37, "third": null, "third_percent": 0, "fourth": null, "fourth_percent": 0}, "nominal_atomic_percent": {"As": 37.0, "Te": 63.0}, "method": "A learned potential (a NEP) cooled 6 melts of about 100 atoms (starting temperature 1200 K) at 0.7 K/ps, under 0.3 GPa, and another, PET-MAD, annealed them. r²SCAN+rVV10 then relaxed each glass's atoms and volume at 0 K. The melts were cooled under a load, which was chosen to bring six trial glasses near their measured densities. So fast a quench leaves more disorder than a real glass has, and the composition may really crystallise or unmix. VASP then calculated the cells in r²SCAN+rVV10 at one k-point, without spin. A cell counts as relaxed if no force is over 0.15 eV/Å. A learned potential proposes how the ions follow a strain or a field, and directions in which it slides are pinned. That can leave one cell's modulus a fifth too high. The moduli are Voigt's averages, an upper bound. Neighbours are counted within 0.4 Å of the sum of their covalent radii but not across four-membered rings, and their means are over the atoms. The mean bond length averages each kind of bond's median. The formation energy is from the elements' crystals and molecules, whose runs had their own cutoff and k-meshes, with no correction. The electrons' responses are plain r²SCAN's. The spectrum is of independent electrons on a finer mesh, with the empty bands raised by HSE06's shift. Tauc's line is fitted where α is 100,000 to 400,000 per cm. The index is at 1550 nm, from that spectrum alone. The index leaves out the defects' absorption, below the Tauc gap or under 0.25 eV in r²SCAN. A nearly gapless cell's index can be a fifth from the others'.", "check_against_measurements": {"summary": "Against measurements on chalcogenide films and glasses, this method's mean error, and its root-mean-square error in a change, were: density 3% low and 4% (32 cases, and 1 with no value); Young's modulus 14% low and 20% (32 cases); index 7% high and 11% (18 cases); dielectric constant κ 4% high and 24% (8 cases, and 2 with no value); Tauc gap 22% low and 29% (27 cases). Over amorphous materials of all sorts, they were 1% high and 2% for 50 bond lengths, and 1% high and 13% for 53 coordination numbers. Between like materials the Tauc gap did no better than predicting no change. There were too few cases to judge dielectric constant κ. No formation energy or thermal conductivity was compared.", "properties": {"density": {"bar": "met", "least_change_taken_as_resolved": "10%"}, "Young's modulus": {"bar": "missed, with an error in a change of 20%, against a bar of 13% and 44% for predicting no change", "least_change_taken_as_resolved": "22%"}, "refractive index": {"bar": "missed, with an error in a change of 11%, against a bar of 3.5% and 22% for predicting no change", "least_change_taken_as_resolved": "13%"}, "mean bond length": {"bar": "missed, with an error in a change of 2.7% among films, against a bar of 2% and 22% for predicting no change", "least_change_taken_as_resolved": "4%"}, "mean coordination number": {"bar": "missed, with an error in a change of 13% (15% among films), against a bar of 10% and 69% for predicting no change", "least_change_taken_as_resolved": "17%"}}, "failed": {"Tauc gap, between like materials": "an error in a change of 29%, against a bar of 9% and 24% for predicting no change"}}, "remarks": ["Tauc's line is fitted to the cells' mean r²SCAN spectrum of independent electrons, raised by that much, where α is 100,000 to 400,000 cm⁻¹."], "density_g_per_cm3": {"mean": 5.39, "standard_error": 0.015, "cells": 6}, "youngs_modulus_gpa": {"mean": 19.253, "standard_error": 0.366, "cells": 6}, "refractive_index": {"mean": 4.535, "standard_error": 0.023, "cells": 4}, "tauc_gap_ev": {"mean": 0.625, "standard_error": 0.051, "cells": 4}, "mean_coordination": {"mean": 2.447, "standard_error": 0.014, "cells": 6}, "mean_bond_length_angstrom": {"mean": 2.671, "standard_error": 0.001, "cells": 6}, "formation_energy_ev_per_atom": {"mean": 0.119, "standard_error": 0.003, "cells": 6}, "reuss_lower_bound_on_youngs_modulus_gpa": 17.816, "neighbours": {"As": {"As": {"number": 1.243, "median_distance_angstrom": 2.503}, "Te": {"number": 1.784, "median_distance_angstrom": 2.649}}, "Te": {"As": {"number": 1.048, "median_distance_angstrom": 2.649}, "Te": {"number": 1.058, "median_distance_angstrom": 2.831}}}, "spectrum": {"note": "Near and below the gap it includes the defect states that so fast a quench leaves.", "photon_energy_ev": [0.1, 0.6, 1.1, 1.6, 2.1, 2.6, 3.1, 3.6], "epsilon_2": [0.0, 4.1, 7.769, 13.745, 17.063, 17.341, 15.886, 13.609]}, "notes_on_the_results": {"remarks": ["Cell 2 gave no response to a field. Its ε∞ was very uneven or far too large, as a level in the gap can make it, and is left out.", "Cell 3 gave no response to a field. The electrons didn't reach self-consistency.", "Cell 4 gave no response to a field. Its gap in r²SCAN is under 0.25 eV, which is too narrow for a finite field.", "HSE06's highest filled and lowest empty levels at Γ, which may be a defect's, lie 0.86, 0.51, 0.97, 0.39 eV apart in the cells. It puts the six levels on each side of the gap 0.32 eV further apart, on average, than r²SCAN does.", "The cells' own indices are 4.523, 4.494, 4.537, 4.626, and those cells' mean density is 5.395 g/cm³.", "These cells' mean spectrum absorbs at the index's wavelength (α is about 30,000 cm⁻¹), so that figure is the real part."]}, "run_times": ["melt and quench on a learned NEP in LAMMPS, and an anneal on PET-MAD-S 1.6, 6 runs (98 to 102 atoms): 731 to 1,128 s each on 4 vCPUs (AMD EPYC, Intel Xeon).", "r²SCAN+rVV10 relaxation in VASP, 6 runs (98 to 102 atoms): 862 to 3,211 s each on 16 vCPUs (AMD EPYC, Intel Xeon).", "r²SCAN response to a field in VASP, 2 runs (98 to 102 atoms): 2,784 to 3,278 s each on 16 vCPUs (AMD EPYC, Intel Xeon).", "r²SCAN+rVV10 force constants in VASP, 2 runs (98 to 102 atoms): 798 to 1,027 s each on 16 vCPUs (AMD EPYC).", "r²SCAN+rVV10 elastic constants in VASP, 6 runs (98 to 102 atoms): 836 to 1,924 s each on 16 vCPUs (AMD EPYC, Intel Xeon).", "HSE06 levels in VASP, 4 runs (98 to 102 atoms): 221 to 502 s each on 16 vCPUs (AMD EPYC).", "r²SCAN optical spectrum in VASP, 4 runs (98 to 102 atoms): 489 to 907 s each on 16 vCPUs (AMD EPYC, Intel Xeon).", "r²SCAN response to a field in VASP, with no result, 2 runs: 191 to 6,419 s each on 16 vCPUs (AMD EPYC)."]}